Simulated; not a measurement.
{"property": "XPS core-level shifts at a defect", "host": "rock-salt MgO", "formula": "MgO", "space_group": "Fm-3m", "defect": "F on a site of O next to F on a site of O", "symbol": "F_O–F_O(0)", "charge": 0, "series": ["Core-level shifts of F in rock-salt MgO", "Core-level shifts of the host's atoms around a guest on a site of O next to F on a site of O in rock-salt MgO"], "method": "Every value is calculated by DFT, and not measured, in the plane-wave PAW program VASP 6.6.1. The cell has 160 sites, on a lattice from r²SCAN in our DFT code, with one mean-value k-point, a cutoff of 410 eV and the PAW files F, Mg_GW and O. The start is the lowest state of this charge in an earlier search of many sites, shapes and spins, in r²SCAN and HSE06. Its relaxation is in the meta-GGA r²SCAN, as a closed shell. That state's bonds, charges and core levels are used to choose at most three atoms, within 5.5 Å of the defect. On that structure, r²SCAN, the screened hybrid HSE06 and the GGA PBEsol give each one's binding energy as the difference of two total energies (ΔSCF), without and with a whole core hole. Its electron leaves the cell, the valence electrons relax, and the atoms and the other core electrons are held. The hole has no spin, and there is no spin–orbit coupling. Such an energy holds a constant of the PAW file, so only its shift is given, from a reference in the same supercell. Our own code aligns each cell with the perfect one by its far atoms' core levels, and takes out the potential of a charged defect's images, as Kumagai and Oba's point charges (Phys. Rev. B 89, 195205) in the crystal's calculated static permittivity. Bader charges are from critic2, with the smooth valence density summed in the whole density's basins, so they can differ from all-electron ones. The warm-ups start from neutral atoms' density, which in a charged cell draws a harmless warning from VASP's mixer (BRMIX).", "definitions": "A positive shift is to a higher binding energy. It's that between two peaks of one sample, with one Fermi level, in the limit of few defects. A defect that moves the Fermi level also moves all the peaks together, which isn't counted. A charged defect's own potential is counted, with no screening by free carriers or by a nearby defect of the other sign. The initial-state part is from the Kohn–Sham core level in the ground state, and the screening part is the rest, which is negative where the electrons screen the hole better than at the reference. The final state is the one that an SCF with a closed shell reached, and there are no satellites, widths or intensities. Few atoms lie beside a dilute defect, so a shift doesn't show that its peak could be seen. A small v is a vacancy.", "lab_check": "This method missed its lab check, whose mark was a mean miss of 25%. On 36 shifts of a host's atom with one or two known bonds changed, r²SCAN's mean miss was 0.63 eV, or 56% of the measured shifts' mean size (59% in HSE06 and 52% in PBEsol). Of the 34 that were measured at 0.3 eV or more, it gave 33 the right sign and 1 almost no shift, but it gave the smaller shift of Si–H in silicon the wrong sign. All are lines of O, C, Si, Ge or As, so no metal's line was checked, and none was measured at a lone defect in a bulk crystal. They are of the same bond at a surface, at an interface or in a film, where its strain, screening and charge differ. Our shift was too large in 13 of the 14 where our defect was charged (mostly O–H), and too small in 15 of the 22 where it was neutral. On 6 shifts between two forms of a guest, mostly in heavily doped or implanted samples, r²SCAN's mean miss was 2.55 eV (89%), with every sign right. Most of that miss is from two shifts in SiO₂ between forms of opposite charge, which it made about 2.5 times too large.", "known_error": "In our tests in r²SCAN, a cell about twice as large moved 35 shifts at 16 charged defects by a mean 0.02 eV (1.5% of their mean size) and at most 0.08, and 12 shifts at 6 neutral ones by a mean 0.04 eV (6%) and at most 0.15, at a deep defect in silicon. A cutoff of 600 eV with harder PAW files for the light elements moved 20 shifts by a mean 0.01 eV (0.7%). Like atoms' core levels in the perfect cells differ by up to 0.04 eV, and mostly by under 0.01, so a shift of under 0.1 eV means little. Searching 61 defects again, with three times the random moves, found a lower state at 7 of their 183 stable charges (4%).", "notes": ["In our test on one pair of gas molecules, the frozen core of this PAW file for Mg made the Mg 2p shift 13% larger than all-electron ΔSCF's in PySCF."], "lines": [{"line": "F 1s", "atom": "F1", "which": "the defect's own F", "neighbours_in_r²SCAN": "4 Mg at 1.92 to 2.34 Å", "against": "the line of F_O(+1) in the same crystal", "shift_eV": {"r²SCAN": -2.16, "HSE06": -2.17, "PBEsol": -1.89}, "agreement_between_methods": "The three methods agree on the sign. They span 0.28 eV, or 14% of their mean size.", "parts_in_r²SCAN_eV": {"initial_state": -1.79, "screening": -0.37}, "alignment_and_images_included_in_r²SCAN_eV": -0.35, "reference_sites_in_r²SCAN": [{"neighbours": "6 Mg at 2.21 Å", "Bader_charge_e": -0.94}]}, {"line": "Mg 2p", "atom": "Mg8", "which": "the Mg whose bonds the defect changes most, or one of several such, which is on or near a site of its own, 2.1 Å from the nearest part of the defect", "neighbours_in_r²SCAN": "5 O at 2.07 to 2.14 Å and 1 F at 2.09 Å", "against": "the line of Mg in the perfect crystal", "note": "With the hole the far atoms feel only part of the charge that they do of a hole in the perfect crystal (73% in PBEsol). So some charge may have fallen towards that hole, or another final state may lie close by, and this shift is less sure.", "shift_eV": {"r²SCAN": 0.05, "HSE06": 0.06, "PBEsol": 0.1}, "agreement_between_methods": "The three methods agree that it's within 0.1 eV of zero. They span 0.05 eV.", "parts_in_r²SCAN_eV": {"initial_state": 0.31, "screening": -0.26}, "alignment_and_images_included_in_r²SCAN_eV": 0.02, "reference_sites_in_r²SCAN": [{"neighbours": "6 O at 2.10 Å", "Bader_charge_e": 1.67}]}, {"line": "O 1s", "atom": "O18", "which": "of the O at and around the defect, the one with the largest initial-state shift, which is on or near a site of its own, 3.4 Å from the nearest part of the defect", "neighbours_in_r²SCAN": "6 Mg at 2.04 to 2.17 Å", "against": "the line of O in the perfect crystal", "shift_eV": {"r²SCAN": -0.63, "HSE06": -0.63, "PBEsol": -0.49}, "agreement_between_methods": "The three methods agree on the sign. They span 0.14 eV, or 24% of their mean size.", "parts_in_r²SCAN_eV": {"initial_state": -0.23, "screening": -0.4}, "alignment_and_images_included_in_r²SCAN_eV": 0.02, "reference_sites_in_r²SCAN": [{"neighbours": "6 Mg at 2.10 Å", "Bader_charge_e": -1.67}]}], "structure_in_r²SCAN": {"shape": "One F lies 0.54 Å from a 6-fold site of O, with 4 Mg at 1.92 to 2.34 Å. One F lies 0.53 Å from a 6-fold site of O, with 4 Mg at 1.92 to 2.32 Å. Those two atoms are 4.01 Å apart.", "largest_force_eV_per_Å": 0.03, "triplet_above_the_closed_shell_at_this_structure_and_k_point_eV": 1.45, "nearest_and_most_shifted_atoms": {"columns": "atom, x, y and z (Å from the defect's middle), and initial-state shift (eV; F 1s, Mg 2p and O 1s) from its own site in the perfect crystal, or for one of the defect's own atoms from its reference", "rows": ["F1 1.420 1.418 -0.008 -1.79", "F2 -1.420 -1.417 0.008 -1.79", "Mg3 -3.303 -1.077 0.120 +0.09", "Mg4 1.079 3.303 0.119 +0.09", "Mg5 3.305 1.077 0.121 +0.09", "Mg6 -1.075 -3.303 0.123 +0.09", "Mg7 1.047 1.044 -2.020 +0.30", "Mg8 -1.037 -1.041 -2.014 +0.31", "Mg9 -1.015 -1.019 2.256 +0.28", "Mg10 1.016 1.014 2.259 +0.28", "Mg11 -1.083 1.087 0.150 -0.29", "Mg12 1.091 -1.087 0.152 -0.30", "O13 -3.217 -3.219 0.126 -0.14", "O14 3.219 3.216 0.124 -0.15", "O15 3.182 1.053 -1.988 -0.01", "O16 1.056 3.180 -1.991 -0.01", "O17 -1.105 1.105 2.322 -0.22", "O18 1.108 -1.109 2.325 -0.23"]}, "references": {"F_O(+1)": "One F lies on a 6-fold site of O, with 6 Mg at 2.21 Å."}, "primitive_cell_Å": ["2.1019 -2.1019 0.0000", "-2.1019 0.0000 -2.1019", "2.1019 2.1019 0.0000"], "supercell_matrix": [[1, 4, 5], [-1, -2, 3], [3, -2, -1]], "nearest_image_Å": 12.6}, "run_times": ["r²SCAN relaxation in VASP, with core levels and a triplet's single point, 2 runs (160 atoms): 283 to 412 s each on 16 vCPUs (Intel Xeon).", "r²SCAN relaxation of the perfect cell in VASP, with core levels and Bader charges (160 atoms): 262 s on 16 vCPUs (AMD EPYC).", "r²SCAN single point in VASP, and its Bader charges in critic2, 3 runs (160 atoms): 228 to 331 s each on 16 vCPUs (AMD EPYC).", "r²SCAN single points without a core hole and with each, in VASP, from a semilocal warm-up, 4 runs (160 atoms): 244 to 608 s each on 16 vCPUs (AMD EPYC).", "HSE06 single point without a core hole, in VASP, from a semilocal warm-up, 3 runs (160 atoms): 430 to 522 s each on 16 vCPUs (AMD EPYC, Intel Xeon).", "HSE06 single point with a core hole, in VASP, from a semilocal warm-up, 6 runs (160 atoms): 381 to 780 s each on 16 vCPUs (AMD EPYC, Intel Xeon).", "PBEsol single points without a core hole and with each, in VASP, from a semilocal warm-up, 4 runs (160 atoms): 106 to 231 s each on 16 vCPUs (AMD EPYC).", "PBEsol single point without a core hole, in VASP, from a semilocal warm-up (160 atoms): 59 s on 16 vCPUs (AMD EPYC)."]}